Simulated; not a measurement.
{"formula": "CuHfSnS3", "space_group": "Pmma", "property": "orbital make-up of the electronic states", "method": {"name": "r²SCAN+rVV10, with Löwdin's projections of the states", "program": "our DFT code", "known_error": "In our tests on 61 crystals, our DFT code and VASP agreed within 0.05 eV on a centre and 1 point on a share nine times in ten, but another choice of orbitals often changes a share by 10 to 60% of itself, and typically moves a centre by 0.1 eV, or by 0.3 for an early metal's d and 0.7 for a metal's p."}, "notes": ["Our DFT code projects the states on free atoms' orbitals, made orthogonal by Löwdin's method, and our own script averages over energy, so counts and shares are approximate.", "A shell's centre is the mean energy of the middle 80% of its filled states, over all its element's atoms, and its marks are the means around their 10% and 90% points. Its count includes its share of the bonds, so a formally empty shell has one too.", "Energies are from the Fermi level, and states are counted down to −12 eV, or −17 for Hf 5d, Sn 5s, Sn 5p and S 3p. A shell may have gaps between its marks, so its centre is a mean and needn't be a level. Weight in a distant band can pull a mark far out, and the centre too.", "Densities of states are of both spins, and are converged to about 5%, except beside narrow peaks and in dips. Those at the Fermi level are averaged over about 0.1 eV, so beside a steep edge they take in its tail.", "The rest of the states lies in shells that aren't named, such as most elements' outer s, or in no orbital, as between the atoms. Most metals' empty p shells aren't projected on, so their neighbours' counts and shares take in part of that weight.", "These states are calculated without spin–orbit coupling, which would split Hf 5d and Sn 5p."], "structure": {"cell": {"a": 9.646, "b": 3.553, "c": 7.396}, "sites": [["Cu", "2e", 0.25, 0, 0.0911], ["Hf", "2b", 0, 0.5, 0], ["Sn", "2e", 0.25, 0, 0.4986], ["S", "2f", 0.25, 0.5, 0.8915], ["S", "4i", 0.0441, 0, 0.2425]], "relaxed_in": "r²SCAN+rVV10", "starting_structure": "a calculated one from the Alexandria database"}, "values": {"filled_shells": {"Cu 3d": {"electrons_per_atom": 9.6, "centre_eV": -3.53, "lower_mark_eV": -5.2, "upper_mark_eV": -2.0}, "Hf 5d": {"electrons_per_atom": 2.8, "centre_eV": null, "lower_mark_eV": null, "upper_mark_eV": -1.8}, "Sn 5s": {"electrons_per_atom": 1.8, "centre_eV": -6.64, "lower_mark_eV": -9.0, "upper_mark_eV": -2.9}, "Sn 5p": {"electrons_per_atom": 1.9, "centre_eV": null, "lower_mark_eV": null, "upper_mark_eV": -0.5}, "S 3p": {"electrons_per_atom": 4.7, "centre_eV": -4.48, "lower_mark_eV": -6.7, "upper_mark_eV": -1.9}}, "states_at_the_fermi_level_per_eV_per_atom": 0.21, "mean_states_per_eV_per_atom_in_ranges_from_the_fermi_level": {"−1.5 to 0 eV": 0.18, "−0.3 to 0 eV": 0.16, "0 to 0.3 eV": 0.24, "0 to 1.5 eV": 0.4}, "shares_at_the_fermi_level_percent": {"Hf 5d": 46, "Sn 5p": 34, "S 3p": 9, "Cu 3d": 3, "Sn 5s": 2, "the rest": 6}, "states_at_the_fermi_level_per_eV_per_atom_of_its_element": {"Cu 3d": 0.032, "Hf 5d": 0.58, "Sn 5s": 0.028, "Sn 5p": 0.43, "S 3p": 0.04}}, "ground_state": {"method": "r²SCAN+rVV10", "program": "our DFT code", "energy_above_hull_meV_per_atom": 106, "magnetic_order": "none"}, "notes_on_the_results": {"notes": ["Part of Hf 5d lies far down, among the s bands, which pull its lower mark down to −12.7 eV, and can pull its centre too, which comes out at −5.18 eV, so neither is given as a value.", "Part of Sn 5p lies far down, among the s bands, which pull its lower mark down to −10.5 eV, and can pull its centre too, which comes out at −3.50 eV, so neither is given as a value.", "Within 1.5 eV of the Fermi level the density of states, per eV and atom and averaged over about 0.1 eV, is highest (0.73) at +1.35 eV. Within 1.5 eV of the Fermi level it is lowest (0.070) at −0.55 eV.", "The remaining notes are on the crystal's structure and ground state.", "The crystal's relaxation began in space group P2_1/m with 12 atoms in the primitive cell, and ended within 0.03 Å of the higher symmetry of space group Pmma."]}, "run_times": {"this_property": ["Our DFT code, r²SCAN+rVV10 single point with density of states (12 atoms, 200 k-points, 1,197-point k-mesh for the density of states): 67 s on 16 vCPUs (Intel Xeon)."]}}